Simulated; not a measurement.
{"formula": "Gd(OH)S", "space_group": "P2_1/m", "property": "effective masses", "method": {"name": "r²SCAN without spin–orbit coupling or phonons, as the bare bands' conductivity masses, averaged over each edge's carriers at 300 K", "program": "The DFT code and BoltzTraP2 26.3.1", "known_error": "We have no test on magnets, whose masses depend strongly on the functional."}, "notes": ["A carrier's mass is the harmonic mean over directions.", "The distance to the next band is the least at one k-point, among the states within 0.1 eV of the edge.", "The masses are averaged over magnetic domains.", "Spin–orbit coupling on its heavy atoms can change the masses markedly.", "The moments are held in their order, which a real crystal may have lost at 300 K. Another order, even of nearly the same energy, can halve or double a heavy mass.", "The remaining notes are on the crystal's structure and ground state.", "The gap in r²SCAN is typically 20 to 30% too narrow, by our tests.", "r²SCAN can choose the wrong magnetic order, or give one to a crystal that really has none."], "values": {"electron_mass_mₑ": 2.3, "electron_masses_by_direction_mₑ": {"along b": 1.7, "at 8° from a": 2.2, "at 8° from the normal to the ab plane": 3.4}, "electron_density_of_states_mass_mₑ": 3.6, "effective_density_of_conduction_states_at_300_K_per_cm3": 1.7e+20, "distance_to_the_next_conduction_band_of_its_spin_eV": 0.02, "hole_mass_mₑ": 1.1, "hole_masses_by_direction_mₑ": {"along a": 0.61, "along b": 0.91, "normal to the ab plane": 12}, "hole_density_of_states_mass_mₑ": 2.3, "effective_density_of_valence_states_at_300_K_per_cm3": 8.9e+19, "distance_to_the_next_valence_band_of_its_spin_eV": 0.0}, "structure": {"cell": {"a": 5.504, "b": 3.983, "c": 6.416, "beta": 113.61}, "sites": [["Gd", "2e", 0.1498, 0.25, 0.2865], ["O", "2e", 0.8178, 0.25, 0.9101], ["H", "2e", 0.6356, 0.25, 0.8955], ["S", "2e", 0.6939, 0.25, 0.3697]], "relaxed_in": "r²SCAN", "starting_structure": "a calculated one, made by putting other elements into a structure from the Materials Project or the Crystallography Open Database and relaxing it with the learned potential PET-OMat"}, "ground_state": {"method": "r²SCAN", "program": "dft", "energy_above_hull_meV_per_atom": 0, "magnetic_order": "antiferromagnetic"}, "notes_on_the_results": {"notes": ["The magnetic cell is twice as large as the crystal's primitive cell. That folds the bands, so the next band can be the same one, brought from another wavevector."]}, "run_times": {"this_property": ["r²SCAN single point with band energies, 6 runs (16 atoms, 150 k-points, spin-polarised): from 9 s (bands at 1 k-point) to 44 s (bands at 320 k-points) on 16 vCPUs, summing to 2.4 min.", "BoltzTraP2, band interpolation and Boltzmann transport (16 atoms, 34 bands, 624 irreducible k-points): 18 s on 4 vCPUs (AMD EPYC).", "Together these used 39 vCPU-minutes."]}}